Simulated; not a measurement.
{"formula": "Rb2Pb3Cl8", "space_group": "C2/m", "property": "Bader charges", "method": {"name": "r²SCAN+rVV10, with Bader's analysis of the density", "program": "our DFT code", "known_error": "In our tests on over 100 crystals, our DFT code's and VASP's mean charges of an element differed by 0.01 e in the median, and by about 0.3 e at most, in perchlorates, where our DFT code's match a calculation with all the electrons."}, "notes": ["A Bader charge is not an oxidation state: in a salt it's usually smaller, and in an alloy it also counts how the atoms share the space.", "Our own script averages the atoms' charges, and gives any maximum of the density on a bond between two like atoms of a non-metal or metalloid to those atoms.", "The values leave out spin–orbit coupling.", "The remaining notes are on the crystal's structure and ground state.", "Without spin–orbit coupling, the gap in r²SCAN+rVV10 of a halide of Tl or Pb is typically about 10% too narrow.", "With spin–orbit coupling a gap in r²SCAN+rVV10 is usually too narrow, so it needn't be nearer the real one than the gap without."], "values": {"mean_charges_e": {"Rb": 0.88, "Pb": 1.33, "Cl": -0.72}, "mean_basin_volumes_Å3": {"Rb": 28.5, "Pb": 24.5, "Cl": 36.0}}, "structure": {"cell": {"a": 15.668, "b": 8.597, "c": 7.344, "beta": 109.2}, "sites": [["Rb", "4i", 0.2691, 0, 0.8354], ["Pb", "2a", 0, 0, 0], ["Pb", "4h", 0, 0.2599, 0.5], ["Cl", "4i", 0.1083, 0, 0.4079], ["Cl", "4i", 0.3852, 0, 0.5422], ["Cl", "8j", 0.1107, 0.2287, 0.8985]], "relaxed_in": "r²SCAN+rVV10", "starting_structure": "a calculated one from the Alexandria database"}, "ground_state": {"method": "r²SCAN+rVV10", "program": "our DFT code", "energy_above_hull_meV_per_atom": 73, "magnetic_order": "none"}, "notes_on_the_results": {"notes": ["The basins leave out 10% of the cell, where the density is under 0.001 electrons per bohr³."]}, "run_times": {"this_property": ["Our DFT code, r²SCAN+rVV10 single point with Bader charges (13 atoms, 100 k-points): 11 s on 16 vCPUs (AMD EPYC)."]}}